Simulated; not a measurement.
{"formula": "ZrAuZn4", "space_group": "P6/mmm", "property": "surface energy and work function", "of": {"face": "(0 0 0 1)", "termination": "half a plane of Au, with 2 Zn at 1.47 Å beneath it as cut"}, "method": {"name": "r²SCAN on a slab", "program": "dft", "known_error": "In our r²SCAN tests, work functions were 0.2 eV too low on average and up to 0.7 (37 faces of 16 crystals), and five elements' mean surface energies within 21% of measurement; compounds' are untested."}, "notes": ["The surface stress is rough: in our test on one face of a metal, it went from 0.8 to 1.9 N/m with the mesh and the thickness.", "The cut leaves half of one plane on each side, and a face that ends in a whole plane can have very different values.", "The cut breaks 37.6 Au–Zn (2.88 Å), 12.5 Zn–Zn (2.93 Å) and 6.3 Zr–Au (3.01 Å) bonds per nm², for the two new faces together.", "The slab is bare and stoichiometric. A learned potential (PET-OMat) chose its cut and starting positions, from which r²SCAN relaxed it. A reconstruction may have been missed, and no other thickness was tried.", "The values leave out spin–orbit coupling."], "values": {"surface_energy_J_per_m2": 1.08, "work_function_eV": 4.08, "tensile_surface_stress_averaged_over_directions_N_per_m": -0.7, "outer_atoms_move_out_from_slab_middle_A": {"Au": -0.36}}, "structure": {"cell": {"a": 4.291, "c": 6.012}, "sites": [["Zr", "1a", 0, 0, 0], ["Au", "1b", 0, 0, 0.5], ["Zn", "4h", "1/3", "2/3", 0.2559]], "relaxed_in": "r²SCAN", "starting_structure": "a calculated one from the Alexandria database", "slab": {"atoms": 36, "thickness_A": 18.0, "surface_cell": {"a": 4.29, "b": 7.43, "gamma": 90.0}}}, "ground_state": {"method": "r²SCAN", "program": "dft", "energy_above_hull_meV_per_atom": 13, "magnetic_order": "none"}, "notes_on_the_results": {"notes": ["Another cut of this face gives 1.14 J/m², as the mean of its two sides."]}, "run_times": {"this_property": ["The learned potential PET-OMat, first guess at the structure, which DFT may not use (6 atoms): 6 s on 4 vCPUs (AMD EPYC).", "The learned potential PET-OMat, screening and relaxations of candidate slabs, 3 runs (at most 112 atoms): from 37 s (1 face) to 4.3 min (13 faces) on 16 vCPUs (AMD EPYC), summing to 5.8 min.", "r²SCAN relaxation in a fixed cell, 3 runs (cell with vacuum): from 54 s (18 atoms, 81 k-points, 5 steps) to 2.5 min (30 atoms, 36 k-points, 6 steps) on 4 vCPUs, summing to 5.1 min.", "r²SCAN relaxation in a fixed cell (24 atoms, 54 k-points, cell with vacuum, 5 steps): 35 s on 16 vCPUs (Intel Xeon).", "r²SCAN single point, 7 runs: from 9 s (6 atoms, 1,859 k-points) to 16 min (36 atoms, 104 k-points, cell with vacuum) on 4 vCPUs, summing to 25 min.", "r²SCAN single point (24 atoms, 117 k-points, cell with vacuum): 29 s on 16 vCPUs (Intel Xeon).", "Together these used 3.8 vCPU-hours.", "These runs were for 4 cuts of its faces together."]}}